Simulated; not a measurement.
{"formula": "KB6", "space_group": "Pm-3m", "property": "the gap and the moments in HISS, a hybrid with two range separations", "method": {"name": "a middle-range hybrid, starting from the crystal as relaxed in r²SCAN", "program": "dft", "run_in": "HISS", "in_general": "HISS has exact exchange only at middle range (Lucero et al., 2012). Spin–orbit coupling and zero-point motion are left out. Allowing for those, in our tests it usually beat HSE06 in main-group semiconductors above 1.5 eV (tetrahedral ones mostly within 0.3), copper and silver halides, and wide-gap ionic crystals, though there it stays too narrow. Narrower gaps were too wide, and transition-metal oxides' by up to 3 eV. The DFT code gives the levels and the moments, and our own scripts find the band edges among them.", "caveats": ["The authors of HISS fitted its three parameters partly to the band gaps of a small set of solids, and this crystal may have been among them."]}, "notes": ["The DFT code calculated the crystal as relaxed in r²SCAN, with no atom moved, in HISS, which has exact exchange only at middle range, on PBE: at most 36%, where two electrons are 0.8 Å apart, and none where they meet or are far apart."], "structure": {"cell": {"a": 4.211}, "sites": [["K", "1a", 0, 0, 0], ["B", "6f", 0.199, 0.5, 0.5]], "relaxed_in": "r²SCAN", "starting_structure": "a calculated one from the Materials Project"}, "values": {"band_gap_by_HISS_in_eV": 0, "excess_of_the_least_direct_gap_over_the_band_gap_by_HISS_in_eV": null}, "notes_on_the_results": {"notes": ["Band gap (HISS): none.", "Band gap (r²SCAN): none, so it is a metal. The density of states at the Fermi level, averaged over about 0.1 eV, is 0.17 per eV per atom."]}, "run_times": {"this_calculation": ["HISS single point (7 atoms, 256 k-points): 4 s on 16 vCPUs (AMD EPYC)."]}}